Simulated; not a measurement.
{"material": "amorphous Ge₃₀Se₆₁Te₉", "nominal_atomic_percent": {"Ge": 30.0, "Se": 61.0, "Te": 9.0}, "how_its_cells_were_made": "A learned potential (a NEP) cooled 6 melts of about 100 atoms (starting temperature 1200 K) at 0.7 K/ps, under 0.3 GPa, and another, PET-MAD, annealed them. VASP, in r²SCAN+rVV10 without spin, then relaxed each glass's atoms and volume at 0 K. The melts were cooled under a load, which was chosen to bring six trial glasses near their measured densities. So fast a quench leaves more disorder than a real glass has, and the composition may really crystallise or unmix.", "cell": "Number 6 of 6. One cell's values scatter about the glass's.", "atoms_in_the_cell": {"Ge": 30, "Se": 61, "Te": 9}, "structure": {"method": "A learned potential's quench, last relaxed in r²SCAN+rVV10 by our DFT code.", "cubic_cell_side_angstrom": 14.626, "positions_angstrom": {"Ge": [[9.67, 2.7, 4.15], [12.41, 2.53, 2.74], [12.85, 12.03, 7.13], [11.58, 7.41, 11.42], [13.89, 13.38, 10.7], [8.49, 3.45, 7.43], [2.49, 5.59, 11.05], [8.02, 7.45, 12.48], [4.65, 8.42, 12.02], [8.09, 5.97, 4.21], [7.48, 12.68, 10.12], [2.54, 3.16, 13.6], [13.71, 12.67, 14.35], [7.98, 0.28, 12.24], [5.44, 13.56, 2.45], [2.63, 4.58, 2.5], [5.09, 0.66, 14.6], [0.75, 8.49, 2.99], [0.89, 5.61, 7.79], [11.44, 14.23, 13.26], [6.69, 6.09, 7.15], [3.57, 0.15, 7.9], [4.15, 12.71, 5.7], [4.05, 8.01, 8.57], [10.01, 5.2, 10.32], [6.2, 8.94, 0.52], [13.93, 8.78, 5.78], [7.51, 10.53, 2.88], [2.08, 2.84, 5.67], [14.15, 4.57, 0.64]], "Se": [[13.37, 7.45, 3.89], [7.75, 12.58, 12.48], [6.25, 3.92, 8.02], [1.16, 0.96, 4.6], [3.38, 9.11, 6.58], [5.5, 9.27, 2.78], [5.25, 12.13, 9.56], [7.99, 4.0, 2.99], [2.76, 2.4, 7.91], [11.42, 12.02, 14.2], [4.7, 6.09, 11.98], [11.55, 3.88, 4.8], [11.49, 5.15, 12.17], [10.02, 8.72, 12.65], [8.65, 1.6, 6.02], [8.06, 10.44, 0.57], [10.81, 7.14, 9.18], [5.23, 12.93, 0.18], [3.87, 3.4, 4.21], [9.69, 1.15, 13.62], [10.12, 3.16, 9.11], [0.23, 7.9, 7.83], [4.13, 9.42, 14.09], [6.01, 6.79, 4.99], [6.82, 9.32, 11.61], [5.4, 14.61, 6.39], [10.32, 1.09, 2.64], [0.32, 6.85, 0.53], [11.15, 13.67, 7.52], [8.8, 11.02, 9.02], [7.83, 5.44, 11.19], [3.72, 4.73, 0.38], [11.61, 13.99, 10.91], [13.37, 0.41, 14.4], [0.58, 3.4, 2.42], [11.87, 4.29, 0.97], [8.14, 0.32, 9.83], [3.11, 9.2, 10.39], [2.74, 0.93, 14.36], [5.89, 1.24, 2.14], [13.52, 8.59, 12.04], [3.31, 3.24, 11.38], [9.45, 7.46, 3.01], [6.43, 7.82, 8.73], [14.1, 11.6, 9.1], [0.49, 4.62, 5.7], [0.61, 0.64, 10.09], [3.41, 12.9, 3.45], [0.25, 3.62, 13.22], [0.37, 12.1, 1.65], [0.42, 12.19, 12.43], [3.3, 5.68, 8.46], [1.27, 10.01, 1.13], [6.2, 1.76, 12.81], [7.08, 6.8, 14.56], [13.69, 12.77, 5.03], [2.29, 12.92, 7.13], [11.99, 9.82, 6.72], [0.86, 10.2, 4.72], [7.32, 12.77, 3.7], [9.08, 5.69, 6.5]], "Te": [[12.82, 8.01, 14.43], [9.05, 12.37, 6.91], [4.09, 14.22, 10.39], [5.47, 10.46, 6.02], [9.36, 9.57, 4.42], [13.41, 0.62, 5.54], [13.58, 2.17, 8.82], [2.83, 7.01, 3.49], [14.1, 4.64, 9.78]]}}, "density": {"method": "The volume that VASP's r²SCAN+rVV10 gave after the learned potential's quench.", "known_error": "It was about 4% under the measured density in 32 chalcogenide glasses and films.", "g_per_cm3": 4.32}, "thermal_conductivity": {"method": "Calculated by the harmonic theory of Allen and Feldman, in r²SCAN+rVV10 without spin, by our plane-wave PAW DFT code. That relaxed the cell's atoms again at its volume, to 0.003 eV/Å, and found its force constants by perturbation theory, at 300 eV and Γ. They were interpolated to 4×4×4 wavevectors, with the long-ranged forces of the Born charges. A mode's diffusivity sums its couplings to the others by the heat flux, and we gave that sum's delta function a Gaussian's standard deviation of 0.38 meV, which is four spacings of the lower half of the modes. The modes have Bose–Einstein statistics, and the structure is frozen at every temperature. Anharmonicity, the long free paths of sound waves, any electrons' heat and a film's interfaces are left out.", "known_error": "It usually reads low, and it failed its check on changes. For about 35 chalcogenide glasses and films at room temperature, it gave a median of about 0.75 of the measured value, and 0.6 to 1.15 for eight in ten. Most bulk selenides read about 0.7, as did Ge₂Sb₂Te₅, the best-measured film, while one laboratory's films and two Te-rich glasses mostly read high. It followed the changes among bulk Ge–Ga–Se glasses, but among like tellurides it did worse than assuming none. Other temperatures are unchecked, and many such glasses soften or crystallise below 600 K.", "at_300_k_w_per_m_k": 0.132, "along_x_y_and_z_at_300_k_w_per_m_k": [0.121, 0.125, 0.15], "by_temperature_w_per_m_k": {"100 K": 0.118, "150 K": 0.126, "200 K": 0.129, "250 K": 0.131, "300 K": 0.132, "400 K": 0.133, "500 K": 0.133, "600 K": 0.134}}, "dielectric_response": {"method": "Perturbation theory in r²SCAN+rVV10 by our DFT code, on one shifted k-point, with the ions' part from the harmonic modes at Γ. One soft mode can dominate that part in a cell.", "known_error": "These weren't checked against measurements, and defect levels in a quenched cell's gap can inflate them. In 99 chalcogenide cells the electronic constant was a median 6% above that of a method in VASP, and the static one 9%.", "electronic_dielectric_constant": 6.99, "static_dielectric_constant": 9.57, "mean_born_charges_e": {"Ge": 2.39, "Se": -1.21, "Te": 0.21}}, "run_times": ["r²SCAN+rVV10 relaxation, perturbation theory with a field and Allen–Feldman sums in our DFT code (100 atoms): 1,149 s on 16 vCPUs (AMD EPYC)."]}